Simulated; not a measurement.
{"formula": "LuYO2(O2)", "space_group": "Cm", "property": "doping limits", "method": {"name": "r²SCAN supercells of the charged native defects, at one k-point, corrected for their size, and set against HSE06's band edges", "program": "VASP 6.6.1, with our DFT code for the band edges and the permittivity, and pydefect 0.10.1 for the correction", "known_error": "Where two crystals' limits differed by 0.75 eV or more, the one with the lower value had reached the higher measured carrier density in 26 of 26 p-type pairs, mostly against three oxides, and 36 of 47 n-type ones, and in wide gaps the limits can be too hopeful by 0.7 eV or more."}, "notes": ["A limit is the Fermi level at which the first of these native defects costs nothing, and says nothing of whether a dopant dissolves or is shallow.", "The remaining notes are on the crystal's structure and ground state.", "The gap in r²SCAN is typically 20 to 30% too narrow, by our tests."], "caution": "Some of these results are doubtful; see the notes after them.", "values": {"host_band_gap_eV": 5.85, "p_type_limit_above_valence_band_eV": 0.05, "n_type_limit_below_conduction_band_eV": 3.12, "growth_for_these_limits": "the only one that competing phases leave", "are_only_lower_bounds": true}, "structure": {"cell": {"a": 6.77, "b": 3.65, "c": 6.103, "beta": 96.04}, "sites": [["Lu", "2a", 0, 0, 0], ["Y", "2a", 0.3635, 0, 0.457], ["O", "2a", 0.0346, 0, 0.3693], ["O", "2a", 0.327, 0, 0.0773], ["O", "2a", 0.5872, 0, 0.7842], ["O", "2a", 0.7745, 0, 0.6817]], "relaxed_in": "r²SCAN", "starting_structure": "a calculated one from the Alexandria database"}, "ground_state": {"method": "r²SCAN", "program": "our DFT code", "energy_above_hull_meV_per_atom": 17, "magnetic_order": "none"}, "notes_on_the_results": {"notes": ["The limits are from vacancies of Lu, Y and O; the vacancy of a whole O₂ group; interstitial Lu, Y and O; the antisites Lu on O, Y on O, O on Lu and O on Y. Of the sites of O, only three were calculated. Net charges are in brackets, with any spin. The elements' usual charges are no guide here, so each is taken with its electrons paired at growing charges of both signs, up to one that is too great for it, and beyond 4 only as far as its ions' full charges lead. One that involves only Lu or Y keeps its usual charge, though. Unpaired electrons are tried where one of those states has a level for them. A listed state needn't be the defect's stable one anywhere in the gap, and at a high charge may include carriers that the host traps beside it. A defect that rebuilds its bonds in a way that wasn't calculated may cost less, which would make a limit too hopeful. No group was calculated as an interstitial. The supercell has 66 atoms, and its images lie 9.5 Å apart. There, at one mean-value k-point, away from Γ, VASP relaxed 129 defect structures with PBEsol, and then, with r²SCAN, each defect's best at each charge that it held. A relaxation stops, often at its first step in the second functional, once it is predicted to gain under 4 meV more in the first or 8 meV in the second, and that gain is counted. One that runs out of steps may have up to 50 meV left. The size correction (after Kumagai and Oba) uses a static permittivity of 10.4 to 11.6 by axis.", "Aligned by the mean electrostatic potential, HSE06's valence-band top lies 0.90 eV below r²SCAN's, and its conduction-band bottom 0.61 eV above r²SCAN's, whose gap is 4.35 eV with the supercell's settings. The chemical potentials are bounded by the crystal's competing phases, calculated in our DFT code with r²SCAN at 0 K, and by O₂ at 1000 K and 1 bar, with free energies from CODATA and the NIST-JANAF tables. Any lower form of its own formula is ignored. These energies put the crystal 14 meV per atom above its competing phases of other formulas, which is within the functional's error, so it is taken as level with them, which narrows the chemical potentials' range or fixes them.", "p-type limit: 0.05 eV, counted from the valence-band top into the gap. With the Fermi level there, the O₂ vacancy (2+) costs nothing. This is with chemical potentials, counted from the elements at 0 K, of −9.65 eV for Lu, −9.69 eV for Y and 0.00 eV for O, in equilibrium with solid Lu₂O₃ from the Materials Project and solid Y₂O₂(O₂) (structure by analogy). By these energies the crystal can't form from O₂ at 1000 K and 1 bar (−1.10 eV for O).", "In that growth, with the Fermi level at the valence-band top, the formation energies, in the order in which the donors would pin it, are −0.11 eV for the O₂ vacancy (2+), 0.75 eV for the O vacancy (2+), 3.86 eV for interstitial Lu (3+), 4.05 eV for interstitial Y (3+), 2.82 eV for O on Lu (2+, spin 3/2), 2.86 eV for O on Y (2+, spin 3/2), 4.36 eV for Lu on O (3+), 4.55 eV for Y on O (3+), 7.70 eV for Lu on O (5+), 7.94 eV for Y on O (5+), 4.91 eV for interstitial Lu (2+, spin 1/2), 5.06 eV for Lu on O (2+, spin 1/2), 5.18 eV for interstitial Y (2+, spin 1/2), 5.32 eV for Y on O (2+, spin 1/2), 2.93 eV for the O₂ vacancy (+, spin 1/2), 3.50 eV for O on Lu (+, spin 1), 3.56 eV for O on Y (+, spin 1), 6.23 eV for Lu on O (+) and 6.46 eV for Y on O (+). Where a defect costs more at a greater charge, by these energies it never takes that charge with the Fermi level in the gap. For a lower form of Y on O (3+) there is only a rough estimate from PBEsol, by which it would pin the Fermi level later. Around the O₂ vacancy (2+), its 3 nearest Lu (at first 2.57 to 2.81 Å away) move about 0.15 Å outwards, its 3 nearest Y (at first 2.58 to 2.85 Å away) move about 0.15 Å outwards, and its 4 nearest O (at first 2.88 to 2.96 Å away) move about 0.15 Å inwards, counted from where the group's middle was.", "n-type limit: 3.12 eV, counted from the conduction-band bottom into the gap. With the Fermi level there, interstitial O (2−) costs nothing. This is in the same growth.", "In that growth, with the Fermi level at the conduction-band bottom, the formation energies, in the order in which the acceptors would pin it, are −6.24 eV for interstitial O (2−), −8.55 eV for the Lu vacancy (3−), −8.44 eV for interstitial O (3−, spin 1/2), −8.44 eV for the Y vacancy (3−), −13.71 eV for the O₂ vacancy (5−, spin 1/2), −10.87 eV for the O₂ vacancy (4−, spin 1), −10.81 eV for O on Lu (4−, spin 1/2), −13.49 eV for O on Y (5−, spin 1), −16.08 eV for O on Y (6−, spin 1/2), −8.03 eV for the O₂ vacancy (3−, spin 1/2), −7.96 eV for the O vacancy (3−, spin 1/2), −7.92 eV for O on Lu (3−), −10.56 eV for O on Y (4−, spin 1/2), −13.13 eV for O on Lu (5−), −10.41 eV for interstitial O (4−), −7.73 eV for O on Y (3−), −2.57 eV for interstitial O (−, spin 1/2), −10.10 eV for the O vacancy (4−), −4.94 eV for the O vacancy (2−), −4.88 eV for the O₂ vacancy (2−), −4.62 eV for the Lu vacancy (2−, spin 1/2), −4.53 eV for the Y vacancy (2−, spin 1/2), −2.12 eV for the O vacancy (−, spin 1/2), −4.06 eV for O on Lu (2−, spin 1/2), −3.87 eV for O on Y (2−, spin 1/2), −1.87 eV for the O₂ vacancy (−, spin 1/2), −2.47 eV for Lu on O (3−), −1.17 eV for Y on O (3−), 0.18 eV for O on Lu (−), 0.27 eV for O on Y (−), 0.79 eV for Lu on O (2−, spin 1/2), 1.11 eV for Y on O (2−, spin 1/2), 4.44 eV for Y on O (−) and 5.12 eV for Lu on O (−). For a lower form of Lu on O (−), a lower form of Lu on O (3−), a lower form of Y on O (−), a lower form of Y on O (3−) and Y on O (4−) there is only a rough estimate from PBEsol, by which each would pin the Fermi level later. Interstitial O (2−) has 3 Lu at 2.36 to 2.57 Å, 3 Y at 2.37 to 2.52 Å and 8 O at 2.50 to 2.85 Å.", "HSE06 often falls short in a gap this wide. DD-RSH-CAM, a hybrid whose exact exchange follows the crystal's screening in r²SCAN, puts the band edges 7.4 eV apart, by our DFT code and without spin–orbit coupling. In oxides that is often 0.5 eV or more too wide. With its edges in place of HSE06's, the same defects would give a p-type limit of 1.10 eV and an n-type limit of 3.63 eV. In our tests on four oxides and nitrides, published n-type limits lay within about 0.2 eV of DD-RSH-CAM's, and three p-type ones between the two hybrids'.", "The O vacancy (4+), the O vacancy (+), the O vacancy (3+), the O₂ vacancy (4+), the O₂ vacancy (3+), interstitial O (2+), interstitial O (+), Lu on O (4+), O on Lu (3+) and O on Y (3+) are left out, since each doesn't hold that charge here, and takes electrons from the valence band or from distant atoms. Y on O (4+) is left out, since it gave no energy, so a limit may in truth lie deeper in the gap. Whether a defect holds a charge was tested only in PBEsol or r²SCAN, so a state that is left out might be held with the Fermi level between r²SCAN's band edge and HSE06's. The p-type limit lies beyond r²SCAN's own band edge, so such a state could pin the Fermi level sooner. One of the runs for each of Lu on O (+), the O vacancy (2−), the O vacancy (4−), the O₂ vacancy (4−, spin 1), Lu on O (−), Lu on O (3−), Y on O (3−), O on Lu (5−) and O on Y (5−, spin 1) gave no usable energy, so a cheaper form may have been missed.", "A self-trapped hole in the perfect crystal, which isn't counted here, costs nothing with the Fermi level 0.72 eV above the valence-band top, so by this method it pins the Fermi level there first."]}, "run_times": {"this_property": ["Our DFT code, r²SCAN single point (6 atoms, 128 k-points): 10 s on 4 vCPUs (Intel Xeon Platinum 8488C).", "Our DFT code, HSE06 single point with band energies (6 atoms, 75 k-points, bands at 8 k-points): 32 s on 16 vCPUs (AMD EPYC).", "Our DFT code, r²SCAN single point with band energies (6 atoms, 256 k-points, bands at 4 k-points): 7 s on 4 vCPUs (Intel Xeon 6975P-C).", "Our DFT code, r²SCAN DFPT Γ-point phonons, permittivity and Born charges with their ground state (6 atoms, 128 k-points, further k-points of its own for the field's response): 22 s on 4 vCPUs (Intel Xeon 6975P-C).", "pydefect, finite-size charge corrections, 178 runs: 2 to 4 s each on 4 vCPUs, summing to 7.8 min.", "Our DFT code, r²SCAN DFPT permittivity and Born charges with their ground state (6 atoms, 128 k-points, further k-points of its own for the field's response): 6 s on 16 vCPUs (AMD EPYC).", "Our DFT code, RPA@r²SCAN dielectric matrix at one q-point with its ground state (6 atoms, 9 k-points, 673 empty bands, 150 eV screening cutoff): 13 s on 4 vCPUs (Intel Xeon).", "Our DFT code, DD-RSH-CAM single point (6 atoms, 75 k-points): 14 s on 16 vCPUs (AMD EPYC).", "Our DFT code, DD-RSH-CAM's screened stand-in single point with band energies (6 atoms, 75 k-points, bands at 8 k-points): 45 s on 16 vCPUs (AMD EPYC).", "Its runs, timed or not, include those on the perfect crystal, and any on an element, but not those behind its hull of competing phases."]}}